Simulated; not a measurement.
{"formula": "Y2MnCoGe2C", "space_group": "Cm", "property": "magnetic ground state among collinear orders", "method": {"name": "r²SCAN", "program": "dft", "known_error": "On metals of V to Ni other than oxides and halides in our tests, it told rightly whether a magnet has a net moment or is an antiferromagnet in 82 of 96, made strong magnets' net moments 14% too large on average, and gave moments to 13 of 22 that have no magnetic order. Its competing phases and elements may have used any of our builds. Put on one zero, their energies agreed within 0.13 meV per atom in nine of ten, but about one magnetic run in fifty ended in another state."}, "notes": ["The moments are spins alone, and a site's is that within a sphere whose radius is about 0.4 of its atom's shortest bond.", "A label such as Ge1 counts that element's sites, in the structure's order.", "r²SCAN puts the magnetic metals Cr, Fe and Co too low in energy beside many of their compounds, so one that has been made can seem unstable, most of all where that element is among its competing phases.", "Plain r²SCAN's moments in the antiferromagnetic metals that we tested were about right where the measured ones are large, but 1 to 2 μB too high where those are about 2 μB or less. Plain r²SCAN also gives moments, small or large, to many metals that have no magnetic order."], "caution": "Some of these results are doubtful; see the notes after them.", "structure": {"cell": {"a": 10.789, "b": 3.909, "c": 6.907, "beta": 127.31}, "sites": [["Y", "2a", 0, 0, 0], ["Y", "2a", 0.1257, 0, 0.579], ["Mn", "2a", 0.3659, 0, 0.206], ["Co", "2a", 0.7592, 0, 0.3723], ["Ge", "2a", 0.4054, 0, 0.5962], ["Ge", "2a", 0.7087, 0, 0.975], ["C", "2a", 0.5659, 0, 0.2927]], "relaxed_in": "r²SCAN", "starting_structure": "a calculated one from the Open Quantum Materials Database"}, "values": {"magnetic_order": "antiferromagnetic", "kind_of_order_is_decided_in_this_method": true, "net_moment_μB_per_formula_unit": 0.0, "site_moments_μB": {"Mn": [2.47, -2.47], "Co": [0.98, -0.98], "Ge1": [0.04, -0.04], "Ge2": [0.05, -0.05], "C": [0.13, -0.13]}, "list_of_orders": [{"order": "the ground state's order (spins opposed in none of the Co–Mn pairs at 2.87 Å, all at 3.62 Å and 2/3 at 5.48 Å)", "energy_meV_per_magnetic_atom": -3.6}, {"order": "spins opposed in all of the Co–Mn pairs at 2.87 Å, all at 3.62 Å and none at 5.48 Å", "energy_meV_per_magnetic_atom": -2.8}, {"order": "Co opposed to Mn (spins opposed in all of the Co–Mn pairs at 2.87 Å, all at 3.62 Å and all at 5.48 Å)", "energy_meV_per_magnetic_atom": 0}, {"order": "spins opposed in none of the Co–Mn pairs at 2.87 Å, all at 3.62 Å and 1/3 at 5.48 Å", "energy_meV_per_magnetic_atom": 4.2}]}, "ground_state": {"method": "r²SCAN", "program": "dft", "energy_above_hull_meV_per_atom": 8}, "notes_on_the_results": {"notes": ["By their coarse meshes of k-points, the list's energies can be several meV off.", "Spins are parallel out to 2.84 Å, and opposed in all of the Co–Mn pairs at 3.66 Å and in none of the Co–Co pairs at 3.91 Å.", "This is the lowest state found from 18 collinear starts. The list's distances and energies, per Mn or Co atom, are from rougher runs with fewer k-points, on the structure relaxed from parallel spins. With the two compared states relaxed and with the full k-points, this state lies 9.3 meV per Mn or Co atom below the state that parallel spins led to. Some spins of a parallel start turned over by themselves, so there is no relaxed parallel state to compare with. The list leaves out further states, from +11.7 up."]}}